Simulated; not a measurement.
{"formula": "Sr2Au3Al", "space_group": "Fmmm", "property": "orbital make-up of the electronic states", "method": {"name": "r²SCAN, with Löwdin's projections of the states", "program": "our DFT code", "known_error": "In our tests on 61 crystals, our DFT code and VASP agreed within 0.05 eV on a centre and 1 point on a share nine times in ten, but another choice of orbitals often changes a share by 10 to 60% of itself, and typically moves a centre by 0.1 eV, or by 0.3 for an early metal's d and 0.7 for a metal's p."}, "notes": ["Our DFT code projects the states on free atoms' orbitals, made orthogonal by Löwdin's method, and our own script averages over energy, so counts and shares are approximate.", "A shell's centre is the mean energy of the middle 80% of its filled states, over all its element's atoms, and its marks are the means around their 10% and 90% points. Its count includes its share of the bonds, so a formally empty shell has one too.", "Energies are from the Fermi level, and states are counted down to −12 eV, or −17 for Al 3p. A shell may have gaps between its marks, so its centre is a mean and needn't be a level. Weight in a distant band can pull a mark far out, and the centre too.", "Densities of states are of both spins, and are converged to about 5%, except beside narrow peaks and in dips. Those at the Fermi level are averaged over about 0.1 eV, so beside a steep edge they take in its tail.", "The rest of the states lies in shells that aren't named, such as most elements' outer s, or in no orbital, as between the atoms. Most metals' empty p shells aren't projected on, so their neighbours' counts and shares take in part of that weight.", "The empty d shell of Sr is projected on for the shares, and not for the counts.", "The d shell of Sr is wide enough to take in part of the neighbours' states, so its weight at the Fermi level can be too high.", "These states are calculated without spin–orbit coupling, which would split Au 5d."], "values": {"filled_shells": {"Au 5d": {"electrons_per_atom": 9.8, "centre_eV": -4.71, "lower_mark_eV": -5.7, "upper_mark_eV": -3.6}, "Al 3p": {"electrons_per_atom": 2.6, "centre_eV": -2.47, "lower_mark_eV": -5.6, "upper_mark_eV": -0.2}}, "states_at_the_fermi_level_per_eV_per_atom": 0.56, "mean_states_per_eV_per_atom_in_ranges_from_the_fermi_level": {"−1.5 to 0 eV": 0.36, "−0.3 to 0 eV": 0.54, "0 to 0.3 eV": 0.58, "0 to 1.5 eV": 0.55}, "shares_at_the_fermi_level_percent": {"Al 3p": 35, "Sr 4d": 31, "Au 5d": 7, "the rest": 27}, "states_at_the_fermi_level_per_eV_per_atom_of_its_element": {"Sr 4d": 0.52, "Au 5d": 0.078, "Al 3p": 1.19}}, "structure": {"cell": {"a": 8.369, "b": 9.262, "c": 15.921}, "sites": [["Sr", "8f", 0.25, 0.25, 0.25], ["Sr", "8g", 0.2392, 0, 0], ["Au", "8i", 0, 0, 0.1756], ["Au", "16m", 0, 0.2343, 0.4122], ["Al", "8i", 0, 0, 0.3334]], "relaxed_in": "r²SCAN", "starting_structure": "a calculated one from the Alexandria database"}, "ground_state": {"method": "r²SCAN", "program": "our DFT code", "energy_above_hull_meV_per_atom": 62, "magnetic_order": "none"}, "notes_on_the_results": {"notes": ["Within 1.5 eV of the Fermi level the density of states, per eV and atom and averaged over about 0.1 eV, is highest (0.65) at +0.90 eV. Within 1.5 eV of the Fermi level it is lowest (0.24) at the lower end of that range.", "The remaining notes are on the crystal's structure and ground state.", "Another structure of this formula, one from Alexandria in space group Pmm2, lies 16 meV per atom below the crystal."]}, "run_times": {"this_property": ["Our DFT code, r²SCAN single point with density of states, 2 runs (12 atoms, 6×6×6 k-mesh, 12×12×12 k-mesh for the density of states): 62 to 63 s each on 16 vCPUs (Intel Xeon).", "Of these, the runs added for the analysis of the shells (methods run: r²SCAN) used 17 vCPU-minutes.", "Of these, the runs added for the analysis of the Fermi level (methods run: r²SCAN) used 17 vCPU-minutes.", "A calculation may also rest on runs that weren't added for it."]}}